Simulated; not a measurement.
{"formula": "CuAlS2", "space_group": "I-42d", "property": "point defect", "of": {"defect": "S vacancy"}, "method": {"name": "HSE06 supercell at one k-point, with the atoms held where r²SCAN left them after a search in PBEsol, and corrected for its size", "program": "VASP 6.6.1, with our DFT code for the band gap and the permittivities, and pydefect 0.10.1 for the correction", "known_error": "Seven anion vacancies' levels were 0.5 eV from measured ones on average."}, "notes": ["Charges from +2 to −4 were calculated, in a supercell of 48 atoms whose images lie 9.9 Å apart. There, at one mean-value k-point, away from Γ, VASP relaxed 19 defect structures with PBEsol, and then, with r²SCAN, the best at each charge that the defect held. A relaxation stops, often at its first step in the second functional, once it is predicted to gain under 4 meV more in the first or 8 meV in the second, and that gain is counted. One that runs out of steps may have up to 50 meV left. The size correction (after Kumagai and Oba) uses a static permittivity of 7.8 to 8.1 by axis.", "Only the nearest neighbours are listed, so longer bonds may be left out.", "The remaining notes are on the crystal's structure and ground state.", "r²SCAN puts Cu's and Ag's filled d levels too high, so such a compound's gap is typically 0.6 to 1.1 eV too narrow, and can close."], "caution": "Some of these results are doubtful; see the notes after them.", "values": {"host_band_gap_eV": 3.16, "stable_charges": [2, 0, -1], "transition_levels": [{"charges": "+2/0", "above_valence_band_eV": 0.56, "below_conduction_band_eV": 2.6}, {"charges": "0/-1", "above_valence_band_eV": 2.21, "below_conduction_band_eV": 0.95}]}, "structure": {"cell": {"a": 5.294, "c": 10.478}, "sites": [["Cu", "4a", 0, 0, 0], ["Al", "4b", 0, 0, 0.5], ["S", "8d", 0.2568, 0.25, 0.125]], "relaxed_in": "r²SCAN", "starting_structure": "a measured one from the Crystallography Open Database"}, "ground_state": {"method": "r²SCAN", "program": "our DFT code", "energy_above_hull_meV_per_atom": 0, "magnetic_order": "none"}, "notes_on_the_results": {"notes": ["VASP then ran HSE06 on five of the defect's structures and on the perfect cell, with the atoms held. Those are the states that were stable in r²SCAN or might become so, and the hybrid hasn't tested any other charge. The valence-band top is the perfect cell's highest level, moved by r²SCAN's step from its k-point to the true top, and the gap of 3.2 eV is HSE06's by our DFT code.", "As the Fermi level rises through the gap, the defect's charge goes from +2 to 0, then −1. (+2/0) lies 0.56 eV above the valence-band top and 2.60 eV below the conduction-band bottom. It takes more than one electron at once (negative U), and there the charge +1 lies 1.22 eV higher. (0/−1) lies 2.21 eV above the valence-band top and 0.95 eV below the conduction-band bottom.", "Counting from the valence-band top, the study from r²SCAN's energies, in the same gap, has (+2/0) at 0.56 eV; (0/−1) at 2.23 eV.", "At a charge of +2, one Al atom nearby moves 1.0 Å away from the site, and then has 3 S at 2.19 to 2.22 Å, while one other Al atom moves 0.9 Å away from the site. At a charge of 0, its 2 nearest Al (at first 2.26 Å away) move about 0.3 Å inwards, and its 2 nearest Cu (at first 2.31 Å away) move about 0.8 Å inwards. At a charge of −1, with one unpaired electron and 64% of the atoms' spin on two Al and two Cu, one Cu atom nearby moves 1.1 Å towards the site, and then has 1 Cu at 2.47 Å, 2 Al at 2.48 to 2.72 Å and 2 S at 2.60 Å, while one other Cu atom moves 0.9 Å towards the site.", "HSE06 often makes so wide a gap too narrow, by a few tenths of an eV or, in the widest, by over 2 eV, so levels may lie further from one edge or both than is given, and one just inside the true gap may be missed."]}, "run_times": {"this_property": ["Our DFT code, r²SCAN single point (8 atoms, 75 k-points): 2 s on 4 vCPUs (AMD EPYC).", "Our DFT code, HSE06 single point with band energies (8 atoms, 75 k-points, bands at 2 k-points): 17 s on 16 vCPUs (AMD EPYC).", "Our DFT code, r²SCAN single point with band energies (8 atoms, 147 k-points, bands at 4 k-points): 3 s on 4 vCPUs (AMD EPYC).", "Our DFT code, r²SCAN DFPT Γ-point phonons, permittivity and Born charges with their ground state (8 atoms, 5×5×5 k-mesh, 6×6×6 k-mesh for the field's response in a reduced basis): 66 s on 16 vCPUs (AMD EPYC).", "pydefect, finite-size charge corrections, 26 runs: 1 to 3 s each on 4 vCPUs, summing to 54 s.", "Its runs, timed or not, include those on the perfect crystal, and the semilocal search for the defect's structures."]}}